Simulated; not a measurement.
{"film": "amorphous In–Mg–Zn oxide (In:Mg:Zn = 3:1:2)", "defect": "an oxygen vacancy", "series": "Oxygen vacancies in amorphous In–Mg–Zn oxide (In:Mg:Zn = 3:1:2), from site to site", "method": "Plane-wave PAW DFT in our DFT code, at the one k-point (¼, ¼, ¼) and at the film's own fixed lattice. r²SCAN found the structures, with the middle of a smooth cutoff at 330 eV in the searches and then at 540 eV. HSE06, DD-PBE0 and HISS are single points at those structures, at 510 eV. DD-PBE0 has 1/ε∞ = 0.265 of exact exchange, by the film's calculated ε∞, and HISS is a double range-separated hybrid. An even number of electrons was relaxed without spin, and then tested for a lower magnetic state in r²SCAN, but in the hybrids only at saddles with a narrow gap. \"HSE06, relaxed\" is no single point, but has each structure converged again in HSE06. At each charge DFT relaxed starting structures about the site, and for a full shell that stayed there a learned potential proposed more. The lowest form at the site was taken, which needn't be the lowest in the cell. Where hops were searched, it then settled, step by step, into any lower minimum that it reaches with its electrons kept, either over less than 0.2 eV or, if that minimum is no hop away, by a way no higher than its lowest hop. Values are for the settled form unless they say otherwise. A vacancy lies at that O site of the perfect film which is left over when all O are matched to those by the least movement, so it can move while trapped electrons stay on some of the same metals. An ionised one often settles at another site, and its main level then includes that move. Annealing, which wasn't done, would let an ionised one find lower sites and the glass close up further about it, and so raise its levels. Where no other start held two electrons, some moved metals or an O by 1 to 3 Å to make room for them, and how fast such a form arises is unknown. A formation energy has the Fermi level at the conduction edge, counts O from ½O₂ and H from ½H₂ at rest, and has Kumagai and Oba's correction for a charge's images. A level (q/q′) is the Fermi level at which those charges tie. Levels are counted from the same method's conduction edge in the perfect cell, with its atoms at rest, so a negative one is in the gap and a positive one in the band. That edge is at Γ, from a 2×2×2 mesh. Electrons that spread over more than a quarter of the atoms are the band's, and give no value. Atoms' shares and charges, lengths and harmonic wavenumbers are r²SCAN's. A free energy adds the ideal gas and three modes for each atom that comes or goes, and no other change in the film's vibrations or edges. To see whether the glass itself had relaxed, each full shell's form was undone, with any missing O put back in the best of up to 25 holes. A form one hop away wasn't, and may include such a gain. It's the end of one of the lowest few hops, and others may end lower. A metal counts as bonded to O and to H within 2.65 and 2.45 Å for In, 2.65 and 2.45 Å for Mg and 2.5 and 2.25 Å for Zn. A bond to O is broken or made if it passes that by 0.15 Å on both sides. Coordinates are in Å from the O, the vacant site, the H or the middle of two H.", "film's_making": "The film is modelled by 6 cubic and periodic cells of 162 atoms, with no surface and no hydrogen of their own. They're fully oxidised (In at +3, Mg at +2, Zn at +2), so no cation dopes them, and they have no carriers. A learned potential cooled each from a melt, at 30 K/ps from 1,900 to 700 K, at no pressure. Its cations began mixed at random, and cells so small can't show whether they would separate. 1 more of this film's cells was dropped for beginning to crystallise. r²SCAN relaxed the cells to zero pressure, though a cube keeps a shear stress, mostly of 1 to 2 GPa, and aged them: it put a vacancy (neutral, and +2) or a proton at each O, or a hydride beside each metal atom, relaxed, undid that and relaxed again, and kept forms that were over 0.04 eV lower with no O–O or metal–metal bond. A wider search can still find lower ones. A sputtered or ALD film isn't made so, and its structure may differ.", "known_errors": "A random sample of defects was repeated, across some tens of amorphous oxides of In or Sn with various other cations. At the same structures, 34 r²SCAN levels differed in VASP by 0.03 eV, and 70 formation energies by 0.05 (root mean squares; 2 and 4% of the gap). From each method's conduction edge, 136 levels lay on average 0.53 eV higher in r²SCAN than in the RPA with G₀W₀'s edge, and 0.38 higher in HSE06 (20 and 14% of G₀W₀'s gap). DD-PBE0's and HISS's differed from the RPA's by 2 and 4% of it (root mean squares), though their gaps are 19 and 23% wider. None of those was a one-electron level, or that of a hydroxyl's own search. The following tests are of the same methods in amorphous In–Ga–Zn oxides, and not in this film. At 34 sites r²SCAN's search was repeated with twice the effort and another seed. Of their 60 forms, 49 kept their energy within 0.05 eV. Seven came out lower, by up to 0.4 eV (about 30% of r²SCAN's gap), and four higher, by up to 0.75. Forms in five compositions were relaxed again in cells eight times as large, in r²SCAN at the lower cutoff and with no new search. Some bare vacancies then gave their electrons to the band, and fell by 0.4 to 1.5 eV (30% of r²SCAN's gap or more), so the small cell can hold forms that a film wouldn't. They were all three neutral ones whose filled level lay within 0.3 eV of the conduction edge, three of 13 from there to 0.7, and seven of nine at +1 within 0.6, but none of 13 deeper forms. With electrons kept at the defect, 39 levels moved by 0.05 eV (root mean square; 4% of that gap), and 81 formation energies by 0.06, but 20 others, in which more than five atoms move over 0.5 Å, by 0.18 (15%). Where the ionised vacancy barely stays at its site, how far it settles depends on the search. ", "lab_check": "Nothing that this method gives for defects in this film has been checked against measurements. Against six measured amorphous oxides with Sn or Mg, HSE06's gaps were on average 31% too narrow, and HISS's and DD-PBE0's 12 and 15% off (root mean squares). What follows is of the same method in oxides of In, Ga and Zn alone. We found no measured thermodynamic level or formation energy of this defect in an amorphous film, so those and their trends with composition are unchecked. In crystalline ZnO, each method makes the vacancy deep, with no stable +1 charge, as is observed. Its filled level's depth there was 32% (1.0 eV) less than its absorption peak's energy in HSE06, which misses our bar of 0.8 eV, and 9 to 11% less in DD-PBE0 and HISS. With no bar set, 53 neutral vacancies' filled levels in amorphous InGaZnO₄ were compared with the mean optical depths of states in two sorts of transistor, which were put down to vacancies only by comparison with DFT. On average HSE06's were 17 and 31% too shallow, DD-PBE0's 36 and 13% too deep, and HISS's within 15%. HSE06's gap of amorphous InGaZnO₄ is 21% under measured ones, and DD-PBE0's and HISS's are 8 to 9% over.", "cell": {"atoms": "In36 Mg12 Zn24 O90", "side_Å": 12.67, "film's_density_g/cm³": 5.93}, "site": "cell 2, site 137 (In3Zn), an O that was chosen at random, apart from its cell's others", "that_O_in_the_perfect_film": {"its_metals_(and_how_many_O_each_has)": "In at 2.14 Å (5 O), In at 2.16 Å (6 O), In at 2.18 Å (6 O), Zn at 2.27 Å (5 O)", "Bader_charge_e": -1.29, "electron's_potential_energy_over_the_mean_at_O_eV": -0.03, "atoms_within_3.5_Å_xyz": "O 0.00 0.00 0.00; In -1.10 1.63 -0.85; In 1.96 0.31 0.85; In -1.74 -0.52 1.20; Zn -0.33 -1.82 -1.31; O -1.92 -2.10 -0.10; O -0.96 0.96 2.51; O 2.07 -1.88 0.77; O -2.85 0.62 -0.30; O 1.22 -0.88 -2.53; O -0.66 1.37 -2.78; O 2.89 0.87 -1.01; Mg 2.30 -1.86 -1.28; O -0.37 -2.15 2.45; O 1.81 2.50 1.16; O -0.85 3.30 0.33"}, "cell's_gap_eV": {"r²SCAN": 1.27, "HSE06": 2.3, "DD-PBE0": 3.13, "HISS": 3.19, "HSE06, relaxed": 2.34}, "calculated_static_permittivity_in_the_correction": 13.3, "charges": [{"charge": "+2", "starting_structures": "28, of which 1 went to another place or bonding", "film's_change": {"furthest_move": "O by 1.21 Å", "move_over_0.5_Å": "13 O, 4 Zn and 7 In", "bonds_broken": "9 In–O and 4 Zn–O", "bonds_made": "7 In–O, 1 Mg–O and 4 Zn–O"}, "atoms_within_3.5_Å_xyz": "O -0.13 0.68 1.68; In -1.80 -0.47 1.24; In 2.05 0.46 1.11; O -1.73 -1.93 -0.22; O 1.96 -1.67 0.77; Zn -0.38 -2.12 -1.64; In -1.48 2.03 -1.19; O 1.05 -0.78 -2.46; O -2.75 0.66 -0.32; O 2.74 0.91 -0.92; Mg 2.25 -1.66 -1.25; O -0.16 3.09 -0.14; O -0.45 -2.06 2.27; O -0.87 1.36 -3.03; Zn 1.95 2.78 -0.71; In -0.10 2.80 2.07", "formation_energy_eV": {"r²SCAN": 1.96, "HSE06": 1.98, "DD-PBE0": 2.71, "HISS": 2.84, "HSE06, relaxed": 2.02}, "of_which_the_images'_correction_in_r²SCAN_eV": 0.27}, {"charge": "+1", "starting_structures": "5, of which 5 gave electrons to the conduction band", "no_form": "r²SCAN found none here, and the hybrids weren't tried."}, {"charge": "0", "starting_structures": "35, of which 9 gave electrons to the conduction band", "trapped_electrons": {"of_the_highest_filled_level": "In with 3 O has 20% (and gains 0.65 e), In with 5 O has 13% (and gains 0.43 e)", "closest_of_those_metals": "In–In at 3.01 Å, against 3.74 in the perfect film"}, "film's_change": {"furthest_move": "O by 0.74 Å", "move_over_0.5_Å": "1 O, 1 In and 1 Mg", "bonds_broken": "1 Mg–O", "bonds_made": "1 Zn–O"}, "atoms_within_3.5_Å_xyz": "In -0.58 1.32 -0.64; In 1.85 0.38 0.87; In -1.82 -0.53 1.26; Zn -0.30 -2.19 -1.50; O -1.76 -2.04 -0.11; O -2.62 0.66 -0.31; O 1.06 -1.02 -2.39; O 1.97 -1.92 0.56; O -0.96 0.94 2.52; O -0.62 1.36 -2.66; O 2.90 0.72 -1.10; Mg 2.58 -1.33 -1.31; O -0.38 -2.12 2.47; O -0.84 3.23 0.31; O 1.83 2.57 1.19; Zn -2.98 -0.99 -1.46", "trapped_electrons'_Kohn–Sham_level_eV": {"r²SCAN": -0.62, "HSE06": -1.15, "DD-PBE0": -1.9, "HISS": -1.67, "HSE06, relaxed": -1.21}, "formation_energy_eV": {"r²SCAN": 3.35, "HSE06": 3.08, "DD-PBE0": 3.13, "HISS": 3.56, "HSE06, relaxed": 3.08}, "a_lower_form_one_hop_away": {"hop": "the vacancy moves", "barrier_in_r²SCAN_eV": 0.91, "formation_energy_eV": {"r²SCAN": 2.91, "HSE06": 2.75, "DD-PBE0": 2.84, "HISS": 3.38, "HSE06, relaxed": 2.72}}}], "level_(+2/0)_from_the_conduction_edge_eV": {"r²SCAN": 0.7, "HSE06": 0.55, "DD-PBE0": 0.21, "HISS": 0.36, "HSE06, relaxed": 0.53}, "that_level_with_the_lower_forms_one_hop_away_eV": {"r²SCAN": 0.48, "HSE06": 0.39, "DD-PBE0": 0.06, "HISS": 0.27, "HSE06, relaxed": 0.35}, "stable_charge_at_the_conduction_edge,_before_any_hop": {"r²SCAN": "+2", "HSE06": "+2", "DD-PBE0": "+2", "HISS": "+2", "HSE06, relaxed": "+2"}, "those_methods_agree_on_it": true, "notes": ["At charge +2, the film doesn't go back once the defect is undone, but in r²SCAN stays 0.09 eV over where it began."], "note_on_the_runs": "A run of rough relaxations has up to four, with the time of all and the steps of the longest.", "run_times": ["rough r²SCAN relaxations of a search, in our DFT code, 37 runs (161 to 162 atoms): 52 to 1,492 s each on 4 vCPUs (AMD EPYC, Intel Xeon).", "relaxations with a learned potential, and not DFT, 2 runs (161 atoms): 5 to 7 s each on one shared H100.", "r²SCAN relaxation and single point, in our DFT code, 5 runs (161 to 162 atoms): 167 to 409 s each on 8 vCPUs (AMD EPYC, Intel Xeon).", "single points in HSE06, DD-PBE0, HISS, with the search for lower states, in our DFT code, 3 runs (161 to 162 atoms): 627 to 1,388 s each on 16 vCPUs (AMD EPYC, Intel Xeon).", "HSE06 relaxation and single point, in our DFT code, 3 runs (161 to 162 atoms): 446 to 502 s each on 16 vCPUs (AMD EPYC).", "the molecule O₂ in each method, in our DFT code (2 atoms): 48 s on one H200.", "r²SCAN force constants by finite differences, in our DFT code (162 atoms): 175 s on 8 vCPUs (AMD EPYC).", "single points in r²SCAN, HSE06, DD-PBE0, HISS, with the search for lower states, in our DFT code (162 atoms): 2,436 s on 32 vCPUs (AMD EPYC).", "single points in HSE06, with the search for lower states, in our DFT code (162 atoms): 1,308 s on 32 vCPUs (Intel Xeon)."]}